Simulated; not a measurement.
{"formula": "CaBeB2O5", "space_group": "P2_1/c", "property": "quasiparticle band gap", "method": {"name": "G₀W₀ from r²SCAN, without phonons or spin–orbit coupling", "program": "dft", "known_error": "In our tests on 11 crystals to which it gave over 7 eV, G₀W₀ from r²SCAN missed the measured band gap by 0.45 eV on average and by up to 0.9, and was too wide in all five oxides and too narrow in three of four fluorides."}, "notes": ["Excitons absorb light below this gap: by some tens of meV in a covalent semiconductor, by up to several tenths of an eV in an oxide, and by 1 to 4 eV where molecular ions or separate groups, such as NO₂⁻ or VO₄³⁻, hold them.", "The DFT code gives the quasiparticle levels, and our own scripts extrapolate them in plane waves and k-points and interpolate them onto a denser mesh of k-points.", "Coordinates of k are in the reciprocal axes of the conventional cell."], "caution": "Some of these results are doubtful; see the notes after them.", "values": {"band_gap_eV": 9.14, "gap_type": "indirect, but nearly direct", "valence_top_at": "zone-boundary point k = (0.5, 0.5, −0.5)", "conduction_bottom_at": "Γ", "least_direct_gap_eV": 9.19, "least_direct_gap_at": "Γ", "numerical_error_eV": 0.09, "quasiparticle_weight_at_valence_top": 0.81, "quasiparticle_weight_at_conduction_bottom": 0.86, "gap_between_the_same_states_in_r²SCAN_eV": 6.52, "gap_between_the_same_states_with_bare_exchange_eV": 16.6}, "structure": {"cell": {"a": 5.183, "b": 3.73, "c": 17.171, "beta": 99.62}, "sites": [["Ca", "4e", 0.225, 0.1298, 0.4268], ["Be", "4e", 0.1055, 0.2498, 0.2109], ["B", "4e", 0.2955, 0.5187, 0.5954], ["B", "4e", 0.4032, 0.7336, 0.7874], ["O", "4e", 0.0753, 0.0854, 0.1236], ["O", "4e", 0.16, 0.5358, 0.783], ["O", "4e", 0.2886, 0.7326, 0.5316], ["O", "4e", 0.372, 0.0047, 0.7234], ["O", "4e", 0.4585, 0.6042, 0.3672]], "relaxed_in": "r²SCAN", "starting_structure": "a measured one from the Crystallography Open Database"}, "ground_state": {"method": "r²SCAN", "program": "dft", "energy_above_hull_meV_per_atom": 0, "band_gap_eV": 6.51, "magnetic_order": "none"}, "notes_on_the_results": {"notes": ["Other k-points, in another valley or along a flat band, lie so near an edge in energy that whether the gap is direct is too close to tell. Taken at face value, the valence band is 0.02 eV lower at a point near k = (0.36, 0.42, −0.11) than at the zone-boundary point k = (0.5, 0.5, −0.5).", "On 24 k-points, with the screening and the empty bands cut off at 100 eV, G₀W₀'s gap is an unconverged 8.63 eV. Extrapolating the mesh, from 12 and 24 points, changes that by 0.00 eV. Extrapolating the basis, by runs with harder PAW files and cutoffs of up to 260 eV on a coarser mesh, and by a remainder that is fitted to higher cutoffs in small cells, changes it by +0.51 eV. The numerical error is about ±0.09 eV, mostly from the basis.", "Leaving out phonons usually makes so wide a gap wider than the real one, but G₀W₀ itself can fall short here, and the two errors then partly cancel: against measured gaps with the phonons' narrowing removed, G₀W₀ from r²SCAN was 0.3 eV too narrow in MgO and 0.9 in LiF."]}, "run_times": {"this_property": ["G₀W₀@r²SCAN quasiparticle energies with their ground state, 4 runs (36 atoms): from 30 s (12 k-points, 839 bands, 100 eV screening cutoff) to 93 s (24 k-points, 839 bands, 100 eV screening cutoff) on 16 vCPUs (Intel Xeon), summing to 3.8 min.", "G₀W₀@r²SCAN quasiparticle energies with their ground state (36 atoms, 6 k-points, 839 bands, 100 eV screening cutoff): 37 s on 4 vCPUs (Intel Xeon).", "G₀W₀@r²SCAN quasiparticle energies with their ground state (36 atoms, 6 k-points, 3,216 bands, 260 eV screening cutoff): 2.0 min on 60 vCPUs (Intel Xeon).", "r²SCAN single point with band energies (36 atoms, 32 k-points, bands at 12 k-points): 9 s on 16 vCPUs (Intel Xeon).", "Together these used 3.1 vCPU-hours."]}}